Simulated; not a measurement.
{"formula": "Zr5Fe2Pd", "space_group": "I4/mcm", "property": "electric field gradients and quadrupole couplings", "method": {"name": "r²SCAN", "program": "our DFT code", "known_error": "In our tests on 74 crystals, none a known magnet or with a U, 83 quadrupole couplings lay typically 10% from the measured ones, but small ones can be far off, and in four salts with nearly degenerate d orbitals Fe's Mössbauer splittings were mostly 1.6 to 3 times too large."}, "notes": ["The gradients are for atoms at rest. Vzz is the tensor's principal value of largest size. A coupling is the size of eQVzz/h, for the isotope's tabulated quadrupole moment Q (Stone, IAEA, INDC(NDS)-0833, 2021). A site's number counts its element's sites in the structure's order.", "The gradient at Pd is what is left of large parts that cancel. In our repeats of gradients over 0.3 × 10²¹ V/m² that passed our other checks, our DFT code's and VASP's sizes differed by over a quarter at 3 of 36 sites of Pd and 12 of 55 of Pt.", "The gradients are those of the magnetic state, whose order, uneven filling of the orbitals or slight distortion can give a site a gradient or an asymmetry that the structure's symmetry forbids. Where it makes a site's atoms differ, the largest is given. An NQR line leaves out the hyperfine field of that order, which would split it.", "The remaining notes are on the crystal's structure and ground state.", "r²SCAN puts the magnetic metals Cr, Fe and Co too low in energy beside many of their compounds, so one that has been made can seem unstable, most of all where that element is among its competing phases.", "r²SCAN can give a metal moments that are too large, or that the real one lacks, and can choose the wrong order."], "caution": "Some of these results are doubtful; see the notes after them.", "structure": {"cell": {"a": 7.366, "c": 11.156}, "sites": [["Zr", "4c", 0, 0, 0], ["Zr", "16l", 0.156, 0.656, 0.143], ["Fe", "8h", 0.3665, 0.8665, 0], ["Pd", "4a", 0, 0, 0.25]], "relaxed_in": "r²SCAN", "starting_structure": "a calculated one from the Alexandria database"}, "values": {"sites": {"Zr1": {"Vzz_1e21_V_per_m2": 10.4, "asymmetry": 0.0, "isotope": "91Zr", "quadrupole_coupling_size_MHz": 44.4, "highest_NQR_line_MHz": 13.3}, "Zr2": {"Vzz_1e21_V_per_m2": 3.52, "asymmetry": 0.61, "isotope": "91Zr", "quadrupole_coupling_size_MHz": 15.0, "highest_NQR_line_MHz": 4.23}, "Fe": {"Vzz_1e21_V_per_m2": 3.8, "asymmetry": 0.67}, "Pd": {"Vzz_1e21_V_per_m2": 12.2, "asymmetry": 0.0, "Vzz_axis": "along c (towards a neighbouring Zr)", "isotope": "105Pd", "quadrupole_coupling_size_MHz": 195, "highest_NQR_line_MHz": 58.5}}}, "ground_state": {"method": "r²SCAN", "program": "our DFT code", "energy_above_hull_meV_per_atom": 106, "magnetic_order": "antiferromagnetic"}, "notes_on_the_results": {"notes": ["By Löwdin's projections, Pd's d orbitals hold 9.25 electrons, and dxy + dx²−y² − (dxz + dyz)/2 − dz² is +0.07, with z along the axis of Vzz. These counts move charge from anions to cations, so they compare only between sites with like neighbours, and to about 0.03 electron. A positive imbalance makes Vzz more positive, but uneven p orbitals, which aren't counted, often outweigh it.", "At Zr1, Zr2 and Fe, a coarser mesh of k-points may change the gradient by up to a quarter, or by 0.04 × 10²¹ V/m² where it is small."]}, "run_times": {"this_property": ["Our DFT code, r²SCAN single point with electric field gradients, 2 runs (32 atoms, spin-polarised): 60 s (245 k-points) and 86 s (96 k-points) on 16 vCPUs.", "Our DFT code, r²SCAN single point (32 atoms, 150 k-points, spin-polarised): 2.2 min on 16 vCPUs (Intel Xeon).", "Together these used 74 vCPU-minutes."]}}